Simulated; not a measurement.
{"material": "amorphous Ge₃₂Sb₂₇Te₄₁", "family": "selector and phase-change alloys", "design": {"base": "Te", "second": "Ge", "second_percent": 32, "third": "Sb", "third_percent": 27, "fourth": null, "fourth_percent": 0}, "nominal_atomic_percent": {"Ge": 32.0, "Sb": 27.0, "Te": 41.0}, "method": "A learned potential (a NEP) cooled 6 melts of about 100 atoms (starting temperature 1200 K) at 0.7 K/ps, under 0.3 GPa, and another, PET-MAD, annealed them. r²SCAN+rVV10 then relaxed each glass's atoms and volume at 0 K. The melts were cooled under a load, which was chosen to bring six trial glasses near their measured densities. So fast a quench leaves more disorder than a real glass has, and the composition may really crystallise or unmix. The cells were relaxed in r²SCAN+rVV10 at one k-point, without spin, first by VASP and then more tightly by our DFT code, which moved a cell's atoms by up to 0.43 Å. The density, the neighbours, the spectrum and HSE06's levels are our DFT code's, of the cells as it left them. The moduli, the formation energy and any dielectric constant are VASP's, of the cells as VASP had left them. A cell counts as relaxed if no force is over 0.15 eV/Å. A learned potential proposes how the ions follow a strain or a field, and directions in which it slides are pinned. That can leave one cell's modulus a fifth too high. The moduli are Voigt's averages, an upper bound. Neighbours are counted within 0.4 Å of the sum of their covalent radii but not across four-membered rings, and their means are over the atoms. The mean bond length averages each kind of bond's median. The formation energy is from the elements' crystals and molecules, whose runs had their own cutoff and k-meshes, with no correction. The electrons' responses are plain r²SCAN's. The spectrum is our DFT code's, of independent electrons on a 2×2×2 mesh, with the empty bands raised by HSE06's shift. Tauc's line is fitted where α is 100,000 to 400,000 per cm. The index is at 1550 nm, from that spectrum alone. The index leaves out the defects' absorption, below the Tauc gap or under 0.25 eV in r²SCAN. A nearly gapless cell's index can be a fifth from the others'. The gap between a cell's HSE06 levels is left out where its gap at Γ in r²SCAN+rVV10 is under 0.25 eV, as such a cell may have a lower state with spin. In plain r²SCAN the mean gap of the cells whose HSE06 gaps are given is 0.41 eV at Γ, but 0.24 eV on the spectrum's mesh, so a gap at Γ can overstate a cell's band gap.", "check_against_measurements": {"summary": "Against measurements on chalcogenide films and glasses, this method's mean error, and its root-mean-square error in a change, were: density 3% low and 4% (32 cases, and 1 with no value); Young's modulus 14% low and 20% (32 cases); index 7% high and 11% (18 cases); dielectric constant κ 4% high and 24% (8 cases, and 2 with no value); Tauc gap 22% low and 29% (27 cases). Over amorphous materials of all sorts, they were 1% high and 2% for 50 bond lengths, and 1% high and 13% for 53 coordination numbers. Between like materials the Tauc gap did no better than predicting no change. There were too few cases to judge dielectric constant κ. No formation energy or thermal conductivity was compared. The check didn't have our DFT code's relaxation, spectra and levels, so the errors with those are untested.", "properties": {"density": {"bar": "met", "least_change_taken_as_resolved": "10%"}, "Young's modulus": {"bar": "missed, with an error in a change of 20%, against a bar of 13% and 44% for predicting no change", "least_change_taken_as_resolved": "22%"}, "refractive index": {"bar": "missed, with an error in a change of 11%, against a bar of 3.5% and 22% for predicting no change", "least_change_taken_as_resolved": "13%"}, "mean bond length": {"bar": "missed, with an error in a change of 2.7% among films, against a bar of 2% and 22% for predicting no change", "least_change_taken_as_resolved": "4%"}, "mean coordination number": {"bar": "missed, with an error in a change of 13% (15% among films), against a bar of 10% and 69% for predicting no change", "least_change_taken_as_resolved": "17%"}}, "failed": {"Tauc gap, between like materials": "an error in a change of 29%, against a bar of 9% and 24% for predicting no change"}}, "density_g_per_cm3": {"mean": 5.673, "standard_error": 0.009, "cells": 6}, "youngs_modulus_gpa": null, "refractive_index": {"mean": 4.986, "standard_error": 0.053, "cells": 6}, "tauc_gap_ev": {"mean": 0.453, "standard_error": 0.04, "cells": 6}, "mean_coordination": {"mean": 2.993, "standard_error": 0.022, "cells": 6}, "mean_bond_length_angstrom": {"mean": 2.734, "standard_error": 0.002, "cells": 6}, "formation_energy_ev_per_atom": {"mean": 0.074, "standard_error": 0.001, "cells": 6}, "reuss_lower_bound_on_youngs_modulus_gpa": null, "neighbours": {"Ge": {"Ge": {"number": 1.073, "median_distance_angstrom": 2.506}, "Sb": {"number": 0.766, "median_distance_angstrom": 2.702}, "Te": {"number": 1.885, "median_distance_angstrom": 2.687}}, "Sb": {"Ge": {"number": 0.907, "median_distance_angstrom": 2.702}, "Sb": {"number": 1.012, "median_distance_angstrom": 2.918}, "Te": {"number": 1.247, "median_distance_angstrom": 2.884}}, "Te": {"Ge": {"number": 1.472, "median_distance_angstrom": 2.687}, "Sb": {"number": 0.821, "median_distance_angstrom": 2.884}}}, "spectrum": {"note": "Near and below the gap it includes the defect states that so fast a quench leaves. There one cell's transition can dominate, and so coarse a mesh can exaggerate it. Points that those lowest transitions dominate are left out.", "photon_energy_ev": [1.0, 1.5, 2.0, 2.5, 3.0, 3.5], "epsilon_2": [10.795, 15.458, 18.79, 19.592, 18.788, 16.948]}, "each_cells_hse06_gap_between_levels_at_gamma_ev": [0.58, 0.403, 0.428, 0.779, 0.793, null], "hse06_shift_of_the_spectrum_ev": 0.236, "each_cells_refractive_index": [4.995, 4.826, 5.199, 5.004, 5.025, 4.884], "notes_on_the_results": {"why_null": "Values of youngs_modulus_gpa and reuss_lower_bound_on_youngs_modulus_gpa that aren't known to be sound are left out.", "remarks": ["Cell 1 gave no response to a field. As VASP had left it, its gap in r²SCAN is under 0.25 eV on the spectrum's finer mesh, which is too narrow for a finite field, and its response is left out.", "Cell 2 gave no response to a field. As VASP had left it, its gap in r²SCAN is under 0.25 eV, which is too narrow for a finite field.", "Cell 3 gave no response to a field. As VASP had left it, its gap in r²SCAN is under 0.25 eV, which is too narrow for a finite field.", "Cell 4 gave no response to a field. The electrons didn't reach self-consistency.", "HSE06's highest filled and lowest empty levels at Γ may be a defect's.", "HSE06's shift is how much further apart it puts the six levels on each side of the gap, on average, than r²SCAN does.", "Tauc's line is fitted to the cells' mean r²SCAN spectrum of independent electrons, raised by HSE06's shift, where α is 100,000 to 400,000 cm⁻¹.", "The cells that have a spectrum have a mean density of 5.673 g/cm³.", "These cells' mean spectrum absorbs at the index's wavelength (α is about 60,000 cm⁻¹), so that figure is the real part."]}, "run_times": ["melt and quench on a learned NEP in LAMMPS, and an anneal on PET-MAD-S 1.6, 6 runs (97 to 103 atoms): 675 to 1,376 s each on 4 vCPUs (AMD EPYC, Intel Xeon).", "r²SCAN+rVV10 relaxation in our DFT code, 6 runs (97 to 103 atoms): 81 to 167 s each on 8 vCPUs (AMD EPYC, Intel Xeon).", "r²SCAN optical spectrum and HSE06 levels in our DFT code, 6 runs (97 to 103 atoms): 124 to 195 s each on 16 vCPUs (AMD EPYC)."]}